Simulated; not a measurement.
{"formula": "La5Ti2O12", "space_group": "C2/m", "property": "surface energy and work function", "of": {"face": "(0 0 1)", "termination": "half a plane of La, with 2 O at 0.58 Å beneath it as cut"}, "method": {"name": "r²SCAN on a slab", "program": "dft", "known_error": "In our r²SCAN tests, work functions were 0.2 eV too low on average and up to 0.7 (37 faces of 16 crystals), and five elements' mean surface energies within 21% of measurement; compounds' are untested."}, "notes": ["The surface stress is rough: in our test on one face of a metal, it went from 0.8 to 1.9 N/m with the mesh and the thickness.", "The cut leaves half of one plane on each side, and a face that ends in a whole plane can have very different values.", "The cut breaks 17.9 La–O (2.43 to 2.56 Å) bonds per nm², for the two new faces together.", "The slab is bare and stoichiometric. A learned potential (PET-OMat) chose its cut and starting positions, from which r²SCAN relaxed it. A reconstruction may have been missed, and no other thickness was tried.", "The remaining notes are on the crystal's structure and ground state.", "r²SCAN can give a metal moments that are too large, or that the real one lacks, and can choose the wrong order."], "caution": "Some of these results are doubtful; see the notes after them.", "values": {"surface_energy_J_per_m2": 0.85, "work_function_eV": null, "tensile_surface_stress_averaged_over_directions_N_per_m": 0.9, "outer_atoms_move_out_from_slab_middle_A": {"La": -0.43}}, "structure": {"cell": {"a": 12.854, "b": 6.072, "c": 7.732, "beta": 107.27}, "sites": [["La", "2a", 0, 0, 0], ["La", "4i", 0.3054, 0, 0.6607], ["La", "4i", 0.3105, 0, 0.1463], ["Ti", "4h", 0, 0.2366, 0.5], ["O", "4i", 0.0016, 0, 0.6699], ["O", "4i", 0.4983, 0, 0.6699], ["O", "8j", 0.1554, 0.2481, 0.0789], ["O", "8j", 0.1567, 0.2635, 0.5775]], "relaxed_in": "r²SCAN", "starting_structure": "a calculated one from the Alexandria database", "slab": {"atoms": 76, "thickness_A": 14.8, "surface_cell": {"a": 6.07, "b": 12.85, "gamma": 90.0}}}, "ground_state": {"method": "r²SCAN", "program": "dft", "energy_above_hull_meV_per_atom": 72, "magnetic_order": "ferromagnetic", "kind_of_order_is_decided_in_this_method": false}, "notes_on_the_results": {"notes": ["The crystal has next to no gap, but the slab has one of 2.41 eV, and its Fermi level is taken at the middle of that. So its levels are unreliable, and aren't given as values.", "By its gap, even the slab's middle seems to have lost the crystal's carriers. So the surface energy and stress may depend on the slab's thickness, and needn't be a thick crystal's.", "Relaxing forms new O–O bonds of 1.48 Å.", "It moves O atoms by up to 2.2 Å, so the values are of a face that has rearranged, and may no longer end as it was cut.", "The slab loses the crystal's weak moments, of up to 0.11 μB, so its energy is counted from the crystal without them. A run can lose moments even where they would lower its energy, so a slab with moments may be lower.", "Another cut of this face gives 0.97 J/m², as the mean of its two sides.", "The remaining notes are on the crystal's structure and ground state.", "The magnetic order is undecided, since the lowest states are too close to rank with confidence.", "The crystal's carriers and moments are those of holes in its anions' p bands. A functional without exact exchange spreads such holes too far, and so can a hybrid on the same symmetric structure. A real crystal would probably trap them, on single anions or in bonds between two, and not be a magnetic metal."]}, "run_times": {"this_property": ["The learned potential PET-OMat, first guess at the structure, which DFT may not use (19 atoms): 8 s on 4 vCPUs (AMD EPYC).", "The learned potential PET-OMat, screening and relaxations of candidate slabs, 3 runs (at most 96 atoms): from 2.8 min (1 face) to 7.6 min (14 faces) on 16 vCPUs (AMD EPYC), summing to 14 min.", "r²SCAN relaxation in a fixed cell, 6 runs (spin-polarised, cell with vacuum): from 94 s (38 atoms, 36 k-points, 6 steps) to 10 min (76 atoms, 18 k-points, 9 steps) on 16 vCPUs (AMD EPYC), summing to 35 min.", "r²SCAN single point, 9 runs: from 64 s (19 atoms, 9×9×9 k-mesh, spin-polarised) to 8.0 min (76 atoms, 35 k-points, spin-polarised, cell with vacuum) on 16 vCPUs (AMD EPYC), summing to 31 min.", "r²SCAN single point (19 atoms, 800 k-points, spin-polarised): 7 s on one H100 GPU.", "r²SCAN single point with band energies, 2 runs (76 atoms, cell with vacuum): 2.1 min (45 k-points, bands at 14 k-points) and 8.7 min (35 k-points, bands at 17 k-points, spin-polarised) on 16 vCPUs (AMD EPYC).", "Together these used 24 vCPU-hours and 7 s of an H100.", "These runs were for 5 cuts of its faces together."]}}